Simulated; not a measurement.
{"formula": "PdSn3", "space_group": "Cmce", "property": "vacancy", "of": {"defect": "Sn vacancy", "site": ["Sn", "8f", 0, 0.161, 0.3385], "charge": 0}, "method": {"name": "r²SCAN supercell, relaxed in a fixed cell", "program": "dft", "known_error": "In 25 pure metals the vacancy's energy was 0.3 eV from the measured one on average and up to 1.1 eV off; no alloy or metallic compound was checked, and of magnetic compounds only two oxides, whose O vacancies were 0.3 and 0.9 eV too high."}, "notes": ["It is in a supercell of 64 atoms that repeats every 11.3 Å.", "An element's sites are numbered in the order in which the structure lists them.", "The values leave out spin–orbit coupling.", "The remaining notes are on the crystal's structure and ground state.", "r²SCAN puts grey tin, the reference for Sn, about 0.1 eV per atom too far below white tin, the metal (against the real difference in Mehl et al., arXiv:2010.07168). So a metal's formation energy can be about 0.1 eV too high for each Sn atom, as our fit to measured intermetallics also finds, with a wide scatter. That changes its energy above the hull only where elemental Sn is a competing phase."], "caution": "Some of these results are doubtful; see the notes after them.", "values": {"formation_energy_with_its_atom_put_in_its_element_eV": 0.48, "the_same_with_no_atom_moved_eV": 1.01, "element_as": "grey Sn (space group Fd-3m)", "change_of_net_moment_muB": 0.0}, "structure": {"cell": {"a": 17.357, "b": 6.486, "c": 6.527}, "sites": [["Pd", "8d", 0.0854, 0, 0], ["Sn", "8f", 0, 0.161, 0.3385], ["Sn", "16g", 0.1681, 0.1694, 0.6719]], "relaxed_in": "r²SCAN", "starting_structure": "a measured one from the Crystallography Open Database"}, "ground_state": {"method": "r²SCAN", "program": "dft", "energy_above_hull_meV_per_atom": 50, "magnetic_order": "none"}, "notes_on_the_results": {"notes": ["Of the sites that DFT relaxed, the cheapest is Sn1.", "Relaxing moves the nearest atoms: 4 Pd by 0.16 Å outwards on average; 3 Sn by 0.24 Å inwards.", "A learned potential (PET-OMat) gave DFT its first guesses, and found no other low minimum by pushing the atoms around this vacancy. Also relaxed: Sn2, 0.14 eV higher (its largest move is Sn's 0.27 Å).", "The crystal lies above a mixture that has elemental Sn, so Sn's chemical potential in it may be above the element's, which would raise the energy by as much."]}, "run_times": {"this_property": ["The learned potential PET-OMat, relaxations of a supercell with a vacancy (63 atoms, 2 defect positions): 26 s on 16 vCPUs (Intel Xeon).", "r²SCAN relaxation in a fixed cell, 3 runs (12 k-points): from 46 s (64 atoms, 4 steps) to 2.8 min (63 atoms, 5 steps) on 16 vCPUs, summing to 5.2 min.", "r²SCAN single point, 6 runs (63 atoms): from 67 s (12 k-points, spin-polarised) to 6.5 min (100 k-points) on 16 vCPUs, summing to 18 min.", "r²SCAN single point, 4 runs: from 20 s (16 atoms, 48 k-points) to 3.7 min (63 atoms, 12 k-points) on 4 vCPUs, summing to 6.9 min.", "Together these used 6.8 vCPU-hours.", "Its runs, timed or not, include those on the perfect crystal, but not any shared ones behind its element's energy."]}}